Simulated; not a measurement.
{"formula": "CsAg2RuBr8", "space_group": "P-1", "property": "magnetic ground state among collinear orders", "method": {"name": "r²SCAN+rVV10", "program": "dft", "known_error": "On oxides and halides that come out as metals without a U in our tests, it told rightly whether a magnet has a net moment or is an antiferromagnet in 25 of 44, and gave moments to 32 of 38 that have no magnetic order. Its competing phases and elements may have used any of our builds. Put on one zero, their energies agreed within 0.13 meV per atom in nine of ten, but about one magnetic run in fifty ended in another state."}, "notes": ["The moments are spins alone, and a site's is that within a sphere whose radius is about 0.4 of its atom's shortest bond. That holds only a third to three quarters of a 4d or 5d ion's spin.", "A label such as Br1 counts that element's sites, in the structure's order.", "Without a U, r²SCAN+rVV10 can turn an insulating oxide or halide with moments into a metal.", "r²SCAN+rVV10 can give a metal moments that are too large, or that the real one lacks, and can choose the wrong order."], "caution": "Some of these results are doubtful; see the notes after them.", "structure": {"cell": {"a": 6.826, "b": 6.482, "c": 9.401, "alpha": 72.98, "beta": 80.11, "gamma": 62.54}, "sites": [["Cs", "1a", 0, 0, 0], ["Ag", "2i", 0.4233, 0.3361, 0.3274], ["Ru", "1b", 0, 0, 0.5], ["Br", "2i", 0.145, 0.6611, 0.7178], ["Br", "2i", 0.2081, 0.1828, 0.57], ["Br", "2i", 0.3194, 0.7901, 0.3413], ["Br", "2i", 0.3786, 0.305, 0.0704]], "relaxed_in": "r²SCAN+rVV10", "starting_structure": "a calculated one from the Alexandria database"}, "values": {"magnetic_order": "antiferromagnetic", "kind_of_order_is_decided_in_this_method": true, "net_moment_μB_per_formula_unit": 0.0, "site_moments_μB": {"Ag": [0.03, -0.03], "Ru": [1.39, -1.39], "Br1": [0.08, -0.08], "Br2": [0.04, -0.04], "Br3": [0.05, -0.05], "Br4": [0.16, -0.16]}, "list_of_orders": [{"order": "the ground state's order (spins opposed in all of the Ru–Ru pairs at 6.48 Å, none at 6.83 Å and all at 9.40 Å)", "energy_meV_per_magnetic_atom": -7.3}, {"order": "parallel spins", "energy_meV_per_magnetic_atom": 0}, {"order": "spins opposed in all of the Ru–Ru pairs at 6.48 Å, all at 6.83 Å and none at 9.40 Å", "energy_meV_per_magnetic_atom": 1.5}, {"order": "spins opposed in none of the Ru–Ru pairs at 6.48 Å, all at 6.83 Å and all at 9.40 Å", "energy_meV_per_magnetic_atom": 5.6}]}, "ground_state": {"method": "r²SCAN+rVV10", "program": "dft", "energy_above_hull_meV_per_atom": 68}, "notes_on_the_results": {"notes": ["By their coarse meshes of k-points, the list's energies can be several meV off.", "The crystal's relaxation moved far from the starting structure.", "Started from a learned potential's guess instead, DFT relaxes the crystal into another form, with space group P-1 and 29.17 Å³ per atom, which is 10 meV per atom lower, and which the energy above the hull doesn't count. That form is antiferromagnetic, with moments of up to 1.13 μB within atomic spheres.", "Spins are opposed in all of the Ru–Ru pairs at 6.48 Å and in none at 6.83 Å. The spins form alternating (011) layers, 5.4 Å apart. With its spins parallel, the net moment is 3.00 μB per formula unit, which counts the spin outside the spheres too.", "This is the lowest state found from 19 collinear starts. The list's distances and energies, per Ru, are from rougher runs with fewer k-points, on the structure relaxed from parallel spins. With the full k-points, and relaxed only where that promised a gain, this state lies 9.5 meV per Ru below parallel spins. Relaxing this order promised next to no gain, so its structure is the one to which the parallel start relaxed. The list leaves out further states, from +6.2 up.", "The ground state leaves out spin–orbit coupling, which is strong on Ru, and can change or remove the moments, and with them the order and any gap."]}}